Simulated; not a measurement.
{"formula": "Li3LuI6", "space_group": "C2", "property": "Bader charges", "method": {"name": "r²SCAN+rVV10, with Bader's analysis of the density", "program": "our DFT code", "known_error": "In our tests on over 100 crystals, our DFT code's and VASP's mean charges of an element differed by 0.01 e in the median, and by about 0.3 e at most, in perchlorates, where our DFT code's match a calculation with all the electrons."}, "notes": ["A Bader charge is not an oxidation state: in a salt it's usually smaller, and in an alloy it also counts how the atoms share the space.", "Our own script averages the atoms' charges, and gives any maximum of the density on a bond between two like atoms of a non-metal or metalloid to those atoms.", "The values leave out spin–orbit coupling.", "The remaining notes are on the crystal's structure and ground state.", "The gap of a halide in r²SCAN+rVV10 is typically 25 to 35% too narrow, by our tests.", "With spin–orbit coupling a gap in r²SCAN+rVV10 is usually too narrow, so it needn't be nearer the real one than the gap without."], "values": {"mean_charges_e": {"Li": 0.91, "Lu": 1.93, "I": -0.78}, "mean_basin_volumes_Å3": {"Li": 4.2, "Lu": 15.1, "I": 49.0}}, "structure": {"cell": {"a": 7.339, "b": 12.68, "c": 7.351, "beta": 109.27}, "sites": [["Li", "2a", 0, 0, 0], ["Li", "2a", 0, 0.3426, 0], ["Li", "2b", 0, 0.5139, 0.5], ["Lu", "2a", 0, 0.67, 0], ["I", "4c", 0.2426, 0.504, 0.2522], ["I", "4c", 0.2482, 0.167, 0.2435], ["I", "4c", 0.2482, 0.8363, 0.2433]], "relaxed_in": "r²SCAN+rVV10", "starting_structure": "a calculated one, made by putting other elements into a structure from the Materials Project or the Crystallography Open Database and relaxing it with the learned potential PET-OMat"}, "ground_state": {"method": "r²SCAN+rVV10", "program": "our DFT code", "energy_above_hull_meV_per_atom": 2, "magnetic_order": "none"}, "run_times": {"this_property": ["Our DFT code, r²SCAN+rVV10 single point with Bader charges (10 atoms, 5×5×5 k-mesh): 27 s on 16 vCPUs (Intel Xeon)."]}}